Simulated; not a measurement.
{"formula": "Ti6C5O", "space_group": "C2/m", "property": "optical response and colour of a metal", "method": {"name": "r²SCAN", "program": "dft", "known_error": "In our tests on 21 metals, its reflectance near 633 nm missed the measured one by 4 percentage points in the median, but by 19 to 28 in copper, TiN and AuAl₂, and in an earlier test by 38 in VN."}, "notes": ["The spectrum is that of independent particles, without local fields or spin–orbit coupling. The free electrons' damping isn't calculated, but taken as 0.1 eV. The transitions between bands are smeared by 0.1 eV, and their lifetimes, which would smooth peaks and dips, are left out.", "A reflectance is a flat surface's at normal incidence, and the colour is that of its mirror reflection in daylight. They and ε are means over polarisations. The film is free-standing and has that mean ε, and the sunlight is AM1.5G. The sphere is far smaller than the wavelength, and a value for a range is a mean over photon energy.", "The lowest plasmon is taken as the first energy at which ε₁ rises through zero with an ε₂ under 2, or under 5 if that zero is sharp. The strongest peak of energy loss can lie far higher. Over 8 eV ε₁ often grazes zero, so the plasmon can be many eV wide, and another zero could have counted. Its energy hasn't been tested against measurement."], "structure": {"cell": {"a": 5.292, "b": 9.158, "c": 5.288, "beta": 109.58}, "sites": [["Ti", "4i", 0.2442, 0, 0.7571], ["Ti", "8j", 0.2453, 0.1707, 0.2476], ["C", "2a", 0, 0, 0], ["C", "4g", 0, 0.3331, 0], ["C", "4h", 0, 0.1672, 0.5], ["O", "2d", 0, 0.5, 0.5]], "relaxed_in": "r²SCAN", "starting_structure": "a guess, made by putting other elements into another crystal's structure, and relaxing or resizing it with learned potentials"}, "values": {"unscreened_plasma_energy_of_free_electrons_eV": 4.7, "least_unscreened_plasma_energy_over_polarisations_eV": 4.6, "polarisation_of_plasmon_and_onset": "none, as they are those of the mean ε", "lowest_plasmon_eV": 11.83, "interband_onset_eV": null, "reflectance_percent": {"450 nm": 44, "550 nm": 40, "633 nm": 37, "650 nm": 37}, "permittivity_at_633_nm": {"ε1": 8.7, "ε2": 10}, "interband_ε2": {"0.5 eV": 29, "0.75 eV": 16, "1 eV": 12, "1.25 eV": 8.8, "1.5 eV": 8.3, "2 eV": 10, "3 eV": 15, "5 eV": 11}, "colour_CIELAB": {"L*": 69, "a*": -1, "b*": -5, "C*": 5}, "sunlight_absorbed_by_an_opaque_piece_percent": 52, "daylight_through_a_10_nm_film_percent": 34, "width_of_hyperbolic_range_eV": 0.0, "absorption_of_a_small_sphere_in_water_um2_per_um3": {"400 to 700 nm": 11, "700 to 1350 nm": 10}, "mean_interband_ε2_from_800_to_2500_nm": 13}, "ground_state": {"method": "r²SCAN", "program": "dft", "energy_above_hull_meV_per_atom": 0, "magnetic_order": "none"}, "notes_on_the_results": {"notes": ["The free electrons' plasma energy is 4.70 eV (4.8 nearly perpendicular to the ab plane, 4.7 at 6° from a and 4.6 along b). The mean ε₁ first rises through zero at 1.34 eV, but with an ε₂ of 9.4 that is too damped to count as a plasmon. The lowest zero that is sharp, or has little loss, is the plasmon at 11.83 eV.", "Up to 8 eV, the mean ε₂ of the transitions between bands has a local peak of 16 at 3.3 eV. It is already over 1 at 0.3 eV, the lowest energy that is looked at, so no onset is given. A clear window, in which it stays under 1 just above the plasmon, is looked for only where the plasmon lies under 5 eV.", "At 633 nm, depending on the polarisation, the reflectance runs from 36 to 39%, a contrast of 3 points.", "Between 0.5 and 5 eV, a small sphere of it in water absorbs with its most prominent peak at 1.32 eV, where its cross-section for each volume is 14 μm² per μm³ and ε is −2.3 + 8.1i for the polarisation that absorbs most. By 5 eV that cross-section has risen further, to 42. The sphere's plasmon needs ε₁ near −3.5 and a small ε₂.", "From 5.31 eV to 5.50 eV, ε₁ is negative for one polarisation and positive for another, and that is the widest of several such stretches. But to count as hyperbolic it has to be larger in size than ε₂ in both, and no such range is 0.05 eV wide. Within that stretch it comes nearest at 5.44 eV, where ε is −0.48 + 10i nearly perpendicular to the ab plane and 0.58 + 11i at 6° from a."]}, "run_times": {"this_property": ["r²SCAN single point with independent-particle optics (12 atoms, 8×8×8 k-mesh, 72 empty bands): 11 min on 16 vCPUs (AMD EPYC)."]}}